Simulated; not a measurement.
{"formula": "Y2NiAl7", "space_group": "I4_1md", "property": "optical response and colour of a metal", "method": {"name": "r²SCAN", "program": "dft", "known_error": "In our tests on 21 metals, its reflectance near 633 nm missed the measured one by 4 percentage points in the median, but by 19 to 28 in copper, TiN and AuAl₂, and in an earlier test by 38 in VN."}, "notes": ["The spectrum is that of independent particles, without local fields or spin–orbit coupling. The free electrons' damping isn't calculated, but taken as 0.1 eV. The transitions between bands are smeared by 0.1 eV, and their lifetimes, which would smooth peaks and dips, are left out.", "A reflectance is a flat surface's at normal incidence, and the colour is that of its mirror reflection in daylight. They and ε are means over polarisations. The film is free-standing and has that mean ε, and the sunlight is AM1.5G. The sphere is far smaller than the wavelength, and a value for a range is a mean over photon energy. The dip is the lowest clear local minimum from 390 to 750 nm, and its place is only rough.", "The lowest plasmon is taken as the first energy at which ε₁ rises through zero with an ε₂ under 2, or under 5 if that zero is sharp. The strongest peak of energy loss can lie far higher. Over 8 eV ε₁ often grazes zero, so the plasmon can be many eV wide, and another zero could have counted. Its energy hasn't been tested against measurement."], "structure": {"cell": {"a": 5.87, "c": 21.658}, "sites": [["Y", "4a", 0, 0, 0], ["Y", "4a", 0, 0, 0.4973], ["Ni", "4a", 0, 0, 0.6856], ["Al", "4a", 0, 0, 0.1909], ["Al", "4a", 0, 0, 0.3044], ["Al", "4a", 0, 0, 0.7919], ["Al", "16c", 0.2322, 0.2551, 0.8755]], "relaxed_in": "r²SCAN", "starting_structure": "a guess, made by putting other elements into another crystal's structure, and relaxing or resizing it with learned potentials"}, "values": {"unscreened_plasma_energy_of_free_electrons_eV": 3.24, "least_unscreened_plasma_energy_over_polarisations_eV": 2.69, "polarisation_of_plasmon_and_onset": "across c", "lowest_plasmon_eV": 14.64, "interband_onset_eV": null, "reflectance_percent": {"450 nm": 56, "550 nm": 58, "633 nm": 61, "650 nm": 61}, "permittivity_at_633_nm": {"ε1": -3.1, "ε2": 28}, "dip_in_reflectance": {"wavelength_nm": 440, "reflectance_percent": 56}, "interband_ε2": {"0.5 eV": 58, "0.75 eV": 51, "1 eV": 45, "1.25 eV": 39, "1.5 eV": 36, "2 eV": 27, "3 eV": 21, "5 eV": 6.7}, "plasmonic_quality_−ε1/ε2_at_633_nm": 0.11, "colour_CIELAB": {"L*": 81, "a*": 1, "b*": 2, "C*": 2}, "sunlight_absorbed_by_an_opaque_piece_percent": 39, "daylight_through_a_10_nm_film_percent": 17, "width_of_hyperbolic_range_eV": 0.0, "absorption_of_a_small_sphere_in_water_um2_per_um3": {"400 to 700 nm": 12, "700 to 1350 nm": 3.7}, "mean_interband_ε2_from_800_to_2500_nm": 44}, "ground_state": {"method": "r²SCAN", "program": "dft", "energy_above_hull_meV_per_atom": 76, "magnetic_order": "none"}, "notes_on_the_results": {"notes": ["The free electrons' plasma energy is 3.24 eV (3.5 across c and 2.7 along c). The plasmon is given for light polarised across c, where the crystal conducts best. That polarisation's ε₁ first rises through zero at 0.56 eV, but with an ε₂ of 56 that is too damped to count as a plasmon. The lowest zero that is sharp, or has little loss, is the plasmon at 14.64 eV.", "For light polarised across c, the ε₂ of the transitions between bands is already over 1 at 0.3 eV, the lowest energy that is looked at, so no onset is given. A clear window, in which it stays under 1 just above the plasmon, is looked for only where the plasmon lies under 5 eV.", "At 633 nm, depending on the polarisation, it reflects 63% across c and 57% along c, a contrast of 6 points.", "The absorption of a small sphere of it in water has no strong, clear peak between 0.5 and 5 eV, but rises to 65 μm² per μm³ by 5 eV. The sphere's plasmon needs ε₁ near −3.5 and a small ε₂.", "From 0.3 eV, the lowest energy that is looked at, to 0.55 eV, ε₁ is negative for one polarisation and positive for another, and that is the widest of several such stretches. But to count as hyperbolic it has to be larger in size than ε₂ in both, and no such range is 0.05 eV wide. Within that stretch it comes nearest at 0.32 eV, where ε is −45 + 104i across c and 14 + 114i along c."]}, "run_times": {"this_property": ["r²SCAN single point with independent-particle optics (20 atoms, 243 k-points, 201 bands, k·p interpolation between the k-points): 89 s on 16 vCPUs (Intel Xeon)."]}}